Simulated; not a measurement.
{"formula": "RuPd3In4", "space_group": "P4/mmm", "property": "optical response and colour of a metal", "method": {"name": "r²SCAN", "program": "dft", "known_error": "In our tests on 21 metals, its reflectance near 633 nm missed the measured one by 4 percentage points in the median, but by 19 to 28 in copper, TiN and AuAl₂, and in an earlier test by 38 in VN."}, "notes": ["The spectrum is that of independent particles, without local fields or spin–orbit coupling. The free electrons' damping isn't calculated, but taken as 0.1 eV. The transitions between bands are smeared by 0.1 eV, and their lifetimes, which would smooth peaks and dips, are left out.", "A reflectance is a flat surface's at normal incidence, and the colour is that of its mirror reflection in daylight. They and ε are means over polarisations. The film is free-standing and has that mean ε, and the sunlight is AM1.5G. The sphere is far smaller than the wavelength, and a value for a range is a mean over photon energy.", "The lowest plasmon is taken as the first energy at which ε₁ rises through zero with an ε₂ under 2, or under 5 if that zero is sharp. The strongest peak of energy loss can lie far higher. Over 8 eV ε₁ often grazes zero, so the plasmon can be many eV wide, and another zero could have counted. Its energy hasn't been tested against measurement."], "structure": {"cell": {"a": 3.238, "c": 13.088}, "sites": [["Ru", "1a", 0, 0, 0], ["Pd", "1b", 0, 0, 0.5], ["Pd", "2g", 0, 0, 0.2461], ["In", "2h", 0.5, 0.5, 0.119], ["In", "2h", 0.5, 0.5, 0.3738]], "relaxed_in": "r²SCAN", "starting_structure": "a calculated one from the Alexandria database"}, "values": {"unscreened_plasma_energy_of_free_electrons_eV": 5.59, "least_unscreened_plasma_energy_over_polarisations_eV": 4.58, "polarisation_of_plasmon_and_onset": "across c", "lowest_plasmon_eV": 11.73, "interband_onset_eV": null, "reflectance_percent": {"450 nm": 39, "550 nm": 43, "633 nm": 58, "650 nm": 59}, "permittivity_at_633_nm": {"ε1": -6.1, "ε2": 11}, "interband_ε2": {"0.5 eV": 47, "0.75 eV": 34, "1 eV": 29, "1.25 eV": 20, "1.5 eV": 16, "2 eV": 10, "3 eV": 7.9, "5 eV": 8.3}, "plasmonic_quality_−ε1/ε2_at_633_nm": 0.56, "colour_CIELAB": {"L*": 75, "a*": 6, "b*": 9, "C*": 11}, "sunlight_absorbed_by_an_opaque_piece_percent": 39, "daylight_through_a_10_nm_film_percent": 41, "width_of_hyperbolic_range_eV": 0.0, "absorption_of_a_small_sphere_in_water_um2_per_um3": {"400 to 700 nm": 25, "700 to 1350 nm": 6.0}, "mean_interband_ε2_from_800_to_2500_nm": 27}, "ground_state": {"method": "r²SCAN", "program": "dft", "energy_above_hull_meV_per_atom": 52, "magnetic_order": "none"}, "notes_on_the_results": {"notes": ["The free electrons' plasma energy is 5.59 eV (6.0 across c and 4.6 along c). The plasmon is given for light polarised across c, where the crystal conducts best. That polarisation's ε₁ first rises through zero at 2.76 eV, but with an ε₂ of 7.4 that is too damped to count as a plasmon. The lowest zero that is sharp, or has little loss, is the plasmon at 11.73 eV.", "For light polarised across c, the ε₂ of the transitions between bands is already over 1 at 0.3 eV, the lowest energy that is looked at, so no onset is given. A clear window, in which it stays under 1 just above the plasmon, is looked for only where the plasmon lies under 5 eV.", "Between 0.5 and 5 eV, a small sphere of it in water absorbs with its most prominent peak at 2.20 eV, where its cross-section for each volume is 27 μm² per μm³ and ε is −2.8 + 8.4i for the polarisation that absorbs most. By 5 eV that cross-section has risen further, to 49. The sphere's plasmon needs ε₁ near −3.5 and a small ε₂.", "From 3.54 eV to 3.82 eV, ε₁ is negative for one polarisation and positive for another, and that is the widest of several such stretches. But to count as hyperbolic it has to be larger in size than ε₂ in both, and no such range is 0.05 eV wide. Within that stretch it comes nearest at 3.68 eV, where ε is 3.0 + 8.7i across c and −0.64 + 8.8i along c."]}, "run_times": {"this_property": ["r²SCAN single point with independent-particle optics (8 atoms, 484 k-points, 242-point k-mesh for the optics, 125 bands, k·p interpolation between the k-points): 64 s on 4 vCPUs (AMD EPYC)."]}}